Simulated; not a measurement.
{"formula": "Ca2SnO2S2", "space_group": "C2/m", "property": "electric field gradients and quadrupole couplings", "method": {"name": "r²SCAN", "program": "dft", "known_error": "In our tests on 74 crystals, 83 quadrupole couplings of various elements lay typically 10% from the measured ones, and within 25% four times in five, though small ones can be far off."}, "notes": ["The gradients are for atoms at rest. Vzz is the tensor's principal value of largest size. A coupling is the size of eQVzz/h, for the isotope's tabulated quadrupole moment Q (Stone, IAEA, INDC(NDS)-0833, 2021).", "Spin–orbit coupling is left out, which can move the gradients at and beside Sn. In our tests it moved some heavy elements' by next to nothing, and Bi's in Bi₂Se₃ by over half.", "The remaining notes are on the crystal's structure and ground state.", "The gap in r²SCAN is typically 20 to 30% too narrow, by our tests."], "values": {"sites": {"Ca": {"Vzz_1e21_V_per_m2": 3.33, "asymmetry": 0.43, "isotope": "43Ca", "quadrupole_coupling_size_MHz": 3.28, "highest_NQR_line_MHz": 0.69}, "Sn": {"Vzz_1e21_V_per_m2": -20.7, "asymmetry": 0.04}, "O": {"Vzz_1e21_V_per_m2": 8.68, "asymmetry": 0.04, "Vzz_axis": "towards a neighbouring Sn", "isotope": "17O", "quadrupole_coupling_size_MHz": 5.37, "highest_NQR_line_MHz": 1.61}, "S": {"Vzz_1e21_V_per_m2": -7.45, "asymmetry": 0.28, "isotope": "33S", "quadrupole_coupling_size_MHz": 12.5, "highest_NQR_line_MHz": 6.33}}}, "structure": {"cell": {"a": 11.977, "b": 3.708, "c": 6.76, "beta": 122.36}, "sites": [["Ca", "4i", 0.1956, 0, 0.7405], ["Sn", "2a", 0, 0, 0], ["O", "4i", 0.1849, 0, 0.0724], ["S", "4i", 0.436, 0, 0.6849]], "relaxed_in": "r²SCAN", "starting_structure": "a calculated one from the Alexandria database"}, "ground_state": {"method": "r²SCAN", "program": "dft", "energy_above_hull_meV_per_atom": 64, "magnetic_order": "none"}, "notes_on_the_results": {"notes": ["By Löwdin's projections, O's p orbital along the axis of Vzz holds 1.54 electrons, and the two across it 1.76 each on average. These counts move charge from anions to cations, so they compare only between sites with like neighbours, and to about 0.03 electron. In our tests such counts followed large changes of a gradient, but not always those of about 10%."]}, "run_times": {"this_property": ["r²SCAN single point with electric field gradients (7 atoms, 300 k-points): 10 s on 4 vCPUs (AMD EPYC).", "r²SCAN single point (7 atoms, 300 k-points): 12 s on 4 vCPUs (AMD EPYC).", "Together these used 88 vCPU-seconds."]}}